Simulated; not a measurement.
{"step": "CH3OH* → CH3O* + H*", "covered_by": "(Cp)*, 3 in the cell, or 1.7 a nm²", "abbreviations": {"Cp": "cyclopentadienyl, C5H5"}, "face": "Rh(211)", "about": "Part of a network of reactions for the thermal atomic layer deposition of Rh on itself. The slab was cut from the crystal at rev-vdW-DF2's lattice (a = 3.811 Å), and is 8.4 Å thick, with its lowest 50% of atoms held. It has (111) terraces three atoms wide, between (100) steps. In rev-vdW-DF2's tests of this slab with Cl, CO and an adatom, a finer k-mesh than the energies' moved an energy of adsorption by up to 0.02 eV (1.3%), a wider cell (where the site was the same) by 0.006 eV (0.4%), and more held layers by 0.03 eV (1.7%), where the percentages are of those energies' mean size. The clean slab has no moment in rev-vdW-DF2, but r²SCAN+rVV10 has a magnetic state that is 2 meV an atom lower, which isn't used.", "method": "Plane-wave PAW DFT in our DFT code. rev-vdW-DF2 made the structures and vibrations, from starts that learned potentials proposed, and r²SCAN+rVV10, optB88-vdW and RPBE are single points on those structures. optB88-vdW is close kin to rev-vdW-DF2, so their agreement shows little. RPBE has no dispersion, so it binds large fragments too weakly, to the slab and to each other. A star marks what is adsorbed. Energies are electronic, with no zero-point energy unless they say so. PET-MAD ran with D3 dispersion. The slab is Rh120, with its lowest 60 atoms held, in a cell of 1.78 nm² by 25 Å, with a dipole correction. Its k-mesh is 2×2 shifted for structures and 2×2 shifted for energies, which are extrapolated from a Gaussian smearing of 0.2 eV. Each energy had a search for lower electronic states. rev-vdW-DF2's also tested for a magnet, and the other methods have spin only where it found one. In a bond or a structure the slab's atoms are marked (s) and the layer's (l), and z is from the slab's highest atom under the layer alone. Atoms count as bonded within 1.22 times the sum of their covalent radii plus 0.1 Å, and hollows of different stacking aren't told apart. Wavenumbers are with the slab held still, so by the reduced mass the stretch of a bond to one of its atoms is too low, by up to about half where that atom is much the lighter. The layer is held still too, so the stretch of a heavy atom's bond to one of its light atoms can be several times too low. The layer's copies are spectators, and whatever the equation names is added to them. Every structure has that same count, which stay whole on the slab but are arranged anew, and its energy is taken against the layer alone, as its own search arranged it, which needn't be the lowest way. What is added can squeeze the spectators into the rest of a small cell, which can cost more than on a wide face at this coverage. Only a metal atom that is added, bare or in a complex, may bond to spectators, and not if one of its ligands is their like. Any other bond to one counts as another species, and so as another step. Whether such a layer would form, or last at a process's temperature, isn't tested here. Each reactant and product is at its lowest found, in a cell of its own with the whole layer.", "the_layer_alone_in_rev-vdW-DF2": {"copies_by_their_bonds": {"C to 1 Rh (×5)": 3}}, "search": "The learned potential PET-MAD began 18 scans and 40 guesses with the bonds half made, tried tops in 112 further arrangements of the spectators, and refined the lowest. DFT tried 3 of its lowest paths, and a lower one may exist. Moves between sites, of the spectators too, are taken to be faster than the step.", "known_errors": ["Against 15 barriers of small molecules on Ru, Rh, Ir and NiAl, derived from measurements (three are those of functionals that match molecular beams, one of them RPBE), the mean absolute error was 0.41 eV (46% of the mean size) in rev-vdW-DF2, 0.50 (55%) in r²SCAN+rVV10, 0.35 (39%) in optB88-vdW and 0.16 (18%) in RPBE. On average rev-vdW-DF2 put the 7 from the gas 0.56 eV (77%) too low, the 5 splittings on the surface 0.29 eV (31%) too low and the 3 recombinations 0.28 eV (22%) too high. In rev-vdW-DF2, 29 differences between them of over 0.2 eV (0.87 on average) were 58% off, and 86% had the right sign. So rev-vdW-DF2 missed our pass mark (0.2 eV and 25%, with differences under 50% off and 85% right in sign). RPBE met it. Trends between faces are barely tested. No measured case had a halogen, a precursor or a large ligand, or was on Mo or a silicide.", "That check is of clean faces. Among spectators only two values were checked, water's binding among O on Ru and CO's barrier to burning among O on Rh (with 0.44 of a layer, against the measured 0.5), and the mean absolute error was 0.18 eV (20% of the mean size) in rev-vdW-DF2, 0.33 (37%) in r²SCAN+rVV10, 0.18 (21%) in optB88-vdW and 0.27 (30%) in RPBE. These are too few for a pass.", "A lower arrangement may exist. A fragment that is no step's reactant has seldom had such a start.", "Of 161 random states and tops on covered faces, a search twice as long from another seed found one lower by over 0.1 eV for 29 (18%), by 1.12 eV at most, and only a higher one for 25. It found one for 1 of the 2 that had none.", "In 14 random cases with no spin in the narrower cells, VASP's r²SCAN+rVV10 gave the saddles' heights over their two ends within 0.008 eV of this program's on average (1.0% of their mean size), and 0.04 eV at worst."], "outcome": "The top is a saddle that was converged on DFT's forces, with a negative curvature along its mode. DFT relaxations from its two sides gave the structures before and after it. Those could stop at 0.05 eV/Å, so either may be a shelf and no true minimum.", "top_above_the_reactants_eV": {"covered": {"rev-vdW-DF2": 0.56, "r²SCAN+rVV10": 0.57, "optB88-vdW": 0.62, "RPBE": 0.66, "range": "0.10 eV, 17% of their mean size (0.06 eV without RPBE)"}, "clean": {"rev-vdW-DF2": 0.51, "r²SCAN+rVV10": 0.54, "optB88-vdW": 0.58, "RPBE": 0.71}}, "top_above_the_free_molecule_eV": {"covered": {"rev-vdW-DF2": -0.14, "r²SCAN+rVV10": -0.29, "optB88-vdW": -0.14, "RPBE": 0.71, "range": "1.00 eV, 312% of their mean size (0.15 eV without RPBE)", "signs": "differ, but only by RPBE's"}, "clean": {"rev-vdW-DF2": -0.31, "r²SCAN+rVV10": -0.44, "optB88-vdW": -0.28, "RPBE": 0.51}}, "top_above_the_products_eV": {"covered": {"rev-vdW-DF2": 1.17, "r²SCAN+rVV10": 1.29, "optB88-vdW": 1.22, "RPBE": 1.24, "range": "0.12 eV, 10% of their mean size (0.12 eV without RPBE)"}, "clean": {"rev-vdW-DF2": 1.03, "r²SCAN+rVV10": 1.14, "optB88-vdW": 1.09, "RPBE": 1.12}}, "reaction_energy_eV": {"covered": {"rev-vdW-DF2": -0.61, "r²SCAN+rVV10": -0.71, "optB88-vdW": -0.6, "RPBE": -0.57, "range": "0.14 eV, 22% of their mean size (0.11 eV without RPBE)", "signs": "agree"}, "clean": {"rev-vdW-DF2": -0.51, "r²SCAN+rVV10": -0.6, "optB88-vdW": -0.51, "RPBE": -0.41}}, "rise_of_the_top_from_the_clean_face_eV": {"rev-vdW-DF2": 0.16, "r²SCAN+rVV10": 0.15, "optB88-vdW": 0.14, "RPBE": 0.2, "range": "0.06 eV, 37% of their mean size (0.02 eV without RPBE)", "signs": "agree"}, "rates": {"about": "By transition-state theory, at kT/h over the highest in free energy of the top and the two sides, with no tunnelling, diffusion or count of equivalent paths. Where two fragments meet, a constant is per site, and is to be multiplied by both coverages. The adsorbate's atoms vibrate harmonically on a rigid slab, with imaginary modes and those under 50 cm⁻¹ raised to that, which understates the entropy of what is loosely bound. They leave out the layer's own vibrations and the entropy of its arrangements.", "°C": [200, 300, 400], "forward": {"rev-vdW-DF2_zero_point_change_to_the_top_eV": -0.21, "rev-vdW-DF2_prefactor_over_the_top_at_300_°C_per_s": "5.4e+12", "log10_rate_constant_per_s": {"rev-vdW-DF2": [8.9, 9.7, 10.2], "r²SCAN+rVV10": [8.8, 9.6, 10.1], "optB88-vdW": [8.3, 9.1, 9.7], "RPBE": [7.9, 8.8, 9.4], "range": [1.0, 0.9, 0.8], "range_without_RPBE": [0.6, 0.6, 0.5]}}, "backward": {"rev-vdW-DF2_zero_point_change_to_the_top_eV": -0.08, "rev-vdW-DF2_prefactor_over_the_top_at_300_°C_per_s": "2.2e+13", "log10_rate_constant_per_s": {"rev-vdW-DF2": [1.6, 3.7, 5.2], "r²SCAN+rVV10": [0.4, 2.7, 4.4], "optB88-vdW": [1.1, 3.3, 4.9], "RPBE": [0.9, 3.2, 4.7], "range": [1.2, 1.0, 0.8], "range_without_RPBE": [1.2, 1.0, 0.8]}}, "from_the_gas": {"about": "Of an ideal gas that is trapped at every collision, and then either leaves or takes this step, on 15 sites a nm². It assumes a free way to where the path begins, which may be a ready hole in the layer, so the real chance may be orders of magnitude lower.", "collisions_per_site_and_s_at_10_Pa": [14000.0, 13000.0, 12000.0], "log10_chance_per_collision_if_the_way_in_is_free": {"rev-vdW-DF2": [-0.5, -0.9, -1.1], "r²SCAN+rVV10": [0.0, -0.1, -0.3], "optB88-vdW": [-0.6, -0.9, -1.2], "RPBE": [-9.5, -8.3, -7.5], "range": [9.5, 8.2, 7.2], "range_without_RPBE": [0.6, 0.8, 0.9]}}}, "in_rev-vdW-DF2": {"apart": {"CH3OH*": "O to 1 Rh", "CH3O*": "O to 2 Rh", "H*": "H to 2 Rh"}, "along_the_path": {"before": {"eV_against_the_top_on_the_structures_mesh": -0.56, "parting_O5–H6_Å": 1.0, "bonded": "O to 1 Rh"}, "top": {"eV_against_the_top_on_the_structures_mesh": 0.0, "parting_O5–H6_Å": 1.35, "bonded": "O to 2 Rh; H to 1 Rh"}, "after": {"eV_against_the_top_on_the_structures_mesh": -0.94, "parting_O5–H6_Å": 3.02, "bonded": "O to 2 Rh; H to 3 Rh"}}, "at_the_top": {"bonds_to_the_slab_Å": {"O5–Rh(s)": [2.17, 2.23], "H6–Rh(s)": [1.83]}, "own_bonds_Å": {"C1–H2": 1.1, "C1–H3": 1.1, "C1–H4": 1.1, "C1–O5": 1.44}, "bader_charge_e": -0.24, "bader_charges_e": {"C1": 0.46, "H2": 0.02, "H3": 0.02, "H4": 0.01, "O5": -0.99, "H6": 0.24}, "work_function_eV": {"the_layer_alone": 4.18, "with_it": 4.0}, "wavenumbers_cm-1": "1141i 74 87 138 203 267 290 526 942 960 1116 1131 1398 1422 1437 2910 2978 2999", "to_the_nearest_spectators_Å": ["H4–H(l) 2.21", "H2–H(l) 3.38", "H4–H(l) 3.75"], "structure_Å": "C1 0.00 0.00 2.49; H2 0.58 0.93 2.55; H3 -0.97 0.15 2.98; H4 0.54 -0.81 3.01; O5 -0.19 -0.36 1.12; H6 0.63 0.16 0.17; Rh(s) -1.73 0.65 -0.03; Rh(s) -1.16 -2.03 -0.01; Rh(s) 0.50 1.06 -1.42; H(l) 2.05 -1.59 1.60; H(l) 2.86 3.38 2.08; H(l) 0.25 -4.52 2.59"}}, "notes": ["Some of the clean face's values are from a cell of another width."], "doubts": ["The barrier to getting through the layer from the gas has no estimate here, and may be what limits this step."], "run_times": ["a search for a fragment's layers with the learned potential PET-MAD (220 atoms): 8,551 s on 16 vCPUs (AMD EPYC).", "anneals by molecular dynamics, and relaxations with a learned potential, and not DFT (150 atoms): 144 s on one shared H100.", "relaxations with a learned potential, and not DFT (150 atoms): 2 s on one shared H100.", "rev-vdW-DF2 relaxation of a slab in our DFT code, 5 runs (150 atoms): 298 to 1,028 s each on 16 vCPUs (AMD EPYC).", "rev-vdW-DF2 single point on a slab in our DFT code, with a search for lower electronic states, 4 runs (150 to 156 atoms): 117 to 734 s each on 16 vCPUs (AMD EPYC, Intel Xeon).", "a search for a fragment's poses with the learned potential PET-MAD (126 atoms): 472 s on 16 vCPUs (AMD EPYC).", "a search for a step's saddles with the learned potential PET-MAD, 2 runs (126 to 156 atoms): 1,041 to 2,730 s each on 16 vCPUs (Intel Xeon).", "a search for a fragment's poses among spectators with the learned potential PET-MAD (156 atoms): 583 s on 16 vCPUs (AMD EPYC).", "rev-vdW-DF2 search for a saddle and its ends in our DFT code, with the learned potential PET-MAD choosing the steps (156 atoms): 3,572 s on 16 vCPUs (Intel Xeon).", "r²SCAN+rVV10 single point on a slab in our DFT code, with a search for lower electronic states, 2 runs (150 to 156 atoms): 335 to 357 s each on 16 vCPUs (AMD EPYC, Intel Xeon).", "optB88-vdW single point on a slab in our DFT code, with a search for lower electronic states, 2 runs (150 to 156 atoms): 162 to 198 s each on 16 vCPUs (Intel Xeon).", "RPBE single point on a slab in our DFT code, with a search for lower electronic states, 2 runs (150 to 156 atoms): 76 to 78 s each on 16 vCPUs (AMD EPYC).", "rev-vdW-DF2 force constants of an adsorbate by finite differences in our DFT code (156 atoms): 1,865 s on 16 vCPUs (AMD EPYC)."]}